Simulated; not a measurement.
{"formula": "CsTl4Cl5", "space_group": "Immm", "property": "relaxed structure and formation energy", "method": {"name": "r²SCAN+rVV10", "program": "our DFT code"}, "notes": ["A learned potential took the relaxation's first steps, and DFT finished it. No distortion of lower symmetry was looked for, except any that an order of spins or orbitals brings, so the crystal may be unstable against one.", "The values with spin–orbit coupling rest on a further run, with no atom moved. All the others leave it out. In our tests on six compounds, our DFT code and VASP differed by 0.01 eV per atom on average in the coupling's effect on the formation energy.", "The hull is built from a list of measured and predicted phases of these elements, in the same method. Most of those were relaxed by a learned potential and then loosely by DFT, which in a few left the potential's cell as it was.", "Without spin–orbit coupling, which lowers free atoms of Tl, Pb, Bi and Po, the cohesive energy is too high.", "A label such as Tl1 counts that element's sites, in the structure's order.", "The formation energy is relative to bcc Cs, hcp Tl and Cl₂ molecules.", "Our list of phases has no other structure of this formula, so none was compared.", "Without spin–orbit coupling, the gap in r²SCAN+rVV10 of a halide of Tl or Pb is typically about 10% too narrow.", "With spin–orbit coupling a gap in r²SCAN+rVV10 is usually too narrow, so it needn't be nearer the real one than the gap without."], "values": {"formation_energy_eV_per_atom": -1.394, "energy_above_hull_meV_per_atom": 46, "cohesive_energy_eV_per_atom": 3.07, "band_gap_eV": 3.0, "gap_is_direct": false, "least_direct_gap_eV": 3.05, "density_g_per_cm3": 5.53, "volume_Å3_per_atom": 33.87, "magnetic_order": "none", "formation_energy_with_spin_orbit_eV_per_atom": -1.323, "band_gap_with_spin_orbit_eV": 2.76, "least_direct_gap_with_spin_orbit_eV": 2.81, "dimensions_of_bonding": 3, "is_polar": false, "nearest_neighbours_Å": {"Tl–Cl": 3.13, "Cs–Cl": 3.24}, "neighbours": {"Cs": "6 Cl (2 at 3.24 and 4 at 3.42 Å) [CsCl₆ octahedron, angles 84 to 96°]", "Tl1": "6 Cl (2 at 3.14, 2 at 3.22 and 2 at 3.25 Å) [TlCl₆ octahedron, angles 87 to 93°]", "Tl2": "6 Cl (2 at 3.13 and 4 at 3.25 Å) [TlCl₆ octahedron, angles 87 to 93°]", "Cl1": "2 Cs at 3.24 Å and 4 Tl at 3.25 Å", "Cl2": "4 Tl (2 at 3.14 and 2 at 3.25 Å) and 2 Cs at 3.42 Å", "Cl3": "6 Tl (2 at 3.13, 2 at 3.22 and 2 at 3.25 Å)"}, "lowest_mixture_of_other_formulas": [{"formula": "TlCl", "space_group": "Pm-3m", "share_of_atoms": 0.8, "formation_energy_eV_per_atom": -1.214, "structure_is_from": "the Materials Project"}, {"formula": "CsCl", "space_group": "Pm-3m", "share_of_atoms": 0.2, "formation_energy_eV_per_atom": -2.341, "structure_is_from": "the Materials Project"}], "energy_above_that_mixture_meV_per_atom": 46}, "structure": {"cell": {"a": 4.563, "b": 6.488, "c": 22.883}, "sites": [["Cs", "2a", 0, 0, 0], ["Tl", "4i", 0, 0, 0.2056], ["Tl", "4i", 0, 0, 0.3988], ["Cl", "2d", 0.5, 0, 0.5], ["Cl", "4j", 0.5, 0, 0.1114], ["Cl", "4j", 0.5, 0, 0.305]], "relaxed_in": "r²SCAN+rVV10", "before_relaxation": {"source": "a calculated one from the Alexandria database", "space_group": "Immm", "cell": {"a": 4.66, "b": 6.646, "c": 23.424}, "sites": [["Cs", "2a", 0, 0, 0], ["Tl", "4i", 0, 0, 0.2037], ["Tl", "4i", 0, 0, 0.3977], ["Cl", "2d", 0.5, 0, 0.5], ["Cl", "4j", 0.5, 0, 0.11], ["Cl", "4j", 0.5, 0, 0.3037]]}}, "notes_on_the_results": {"notes": ["Through its 6 Cl, Tl1 shares edges with 11 Tl, and corners with 4 Tl (Tl–Cl–Tl 171 to 178°). Through its 6 Cl, Tl2 shares edges with 8 Tl, and corners with 6 Tl (Tl–Cl–Tl 172 to 180°). That count leaves out Cs.", "The relaxed crystal is itself among the listed phases, one from Alexandria.", "No moments survive from a start with parallel spins.", "The band gap is indirect, from the zone-boundary point k = (0.5, 0.5, 0.5) to a point near k = (0, 0.43, 0.95). The least direct gap lies at a point near k = (0, 0.53, 0). Here k is in the reciprocal axes of the conventional cell."], "on_the_method": {"known_error": "On compounds with a large volume per atom in our tests, it missed measured formation enthalpies by 0.06 eV per atom and volumes by 1.7% on average. Its competing phases and elements may have used any of our builds. Put on one zero, their energies agreed within 0.13 meV per atom in nine of ten, but about one magnetic run in fifty ended in another state."}}, "run_times": {"relaxation_and_ground_state": ["The learned potential PET-MAD, first guess at the structure, which DFT may not use (10 atoms): 11 s on 4 vCPUs (AMD EPYC).", "Our DFT code, r²SCAN+rVV10 single point, 2 runs (10 atoms, 25 k-points): 6 s and 10 s (spin-polarised) on 4 vCPUs (AMD EPYC).", "Our DFT code, r²SCAN+rVV10 relaxation (10 atoms, 25 k-points, 7 steps): 17 s on 4 vCPUs (AMD EPYC).", "Our DFT code, r²SCAN+rVV10 relaxation (10 atoms, 120 k-points, 2 steps): 7 s on 16 vCPUs (AMD EPYC).", "Our DFT code, r²SCAN+rVV10 single point with band energies (10 atoms, 25 k-points, bands at 52 k-points): 9 s on 16 vCPUs (Intel Xeon).", "Our DFT code, r²SCAN+rVV10 single point with band energies, 2 runs (10 atoms, 25 k-points): 7 s (bands at 19 k-points) and 9 s (bands at 27 k-points) on 4 vCPUs (AMD EPYC).", "Our DFT code, r²SCAN+rVV10+SOC single point with band energies, 2 runs (10 atoms, 25 k-points): 5 s (bands at 12 k-points) and 14 s (with a search for the band edges over many further k-points) on 16 vCPUs.", "Together these used 13 vCPU-minutes."]}}